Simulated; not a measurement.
{"material": "amorphous Ag₂₁Sb₇S₇₂", "nominal_atomic_percent": {"Ag": 21.0, "S": 72.0, "Sb": 7.0}, "how_its_cells_were_made": "The learned potential PET-MAD-S 1.6 cooled 6 melts of about 100 atoms (starting temperature 800 to 1000 K) at 9.2 to 11 K/ps, under 1 GPa and with its pressure corrected to DFT's, to 45% of their starting temperature, and then to 300 K in a few ps. VASP, in r²SCAN+rVV10 without spin, then relaxed each glass's atoms and volume at 0 K. The melts were cooled under a load, which was chosen to bring six trial glasses near their measured densities. So fast a quench leaves more disorder than a real glass has, and the composition may really crystallise or unmix.", "cell": "Number 1 of 6. One cell's values scatter about the glass's.", "atoms_in_the_cell": {"Ag": 21, "S": 72, "Sb": 7}, "structure": {"method": "A learned potential's quench, last relaxed in r²SCAN+rVV10 by our DFT code.", "cubic_cell_side_angstrom": 13.23, "positions_angstrom": {"Ag": [[1.79, 0.2, 7.41], [9.01, 0.26, 11.01], [11.18, 10.16, 10.0], [11.09, 9.43, 0.47], [8.17, 10.16, 9.29], [7.16, 5.72, 12.46], [11.78, 1.06, 1.17], [7.14, 2.58, 6.46], [1.34, 11.62, 5.21], [5.18, 11.22, 12.12], [8.03, 10.6, 12.38], [7.48, 2.04, 9.29], [1.44, 10.65, 10.88], [4.26, 5.45, 3.68], [10.39, 3.87, 11.79], [5.04, 8.72, 0.48], [9.4, 13.08, 4.74], [2.75, 1.26, 12.41], [12.63, 1.55, 4.03], [10.14, 2.43, 7.75], [6.2, 3.32, 3.59]], "S": [[4.43, 0.12, 9.65], [8.73, 9.21, 0.99], [10.89, 7.38, 12.04], [5.93, 12.91, 3.97], [3.3, 1.89, 9.87], [6.73, 7.66, 3.35], [9.75, 5.04, 7.75], [3.51, 10.78, 4.93], [10.79, 11.75, 11.83], [9.97, 6.77, 2.69], [7.12, 11.96, 10.66], [10.12, 7.22, 4.62], [6.36, 8.29, 9.93], [10.49, 2.11, 5.24], [7.01, 8.09, 11.84], [10.21, 7.77, 10.16], [0.21, 9.21, 9.39], [3.81, 8.06, 6.72], [6.86, 7.77, 5.37], [12.48, 0.96, 10.36], [3.55, 8.67, 11.67], [8.65, 10.6, 4.68], [4.87, 3.21, 10.32], [5.66, 12.98, 0.66], [12.37, 12.45, 5.27], [13.12, 7.57, 3.5], [2.38, 9.87, 1.72], [1.63, 2.06, 5.9], [1.98, 5.46, 5.3], [3.79, 2.84, 3.43], [8.09, 5.5, 8.82], [1.1, 9.93, 7.67], [8.55, 1.36, 0.31], [4.57, 9.43, 10.08], [5.21, 6.71, 6.04], [8.0, 4.16, 10.4], [0.84, 1.51, 2.04], [12.53, 7.31, 7.06], [10.05, 10.49, 7.72], [5.02, 13.11, 7.71], [10.09, 12.55, 7.53], [2.68, 12.06, 12.44], [10.44, 12.34, 2.28], [1.99, 5.96, 11.17], [1.09, 4.12, 11.14], [13.02, 4.09, 12.72], [12.08, 6.61, 2.04], [2.24, 11.41, 8.57], [4.86, 4.65, 8.81], [1.29, 8.39, 0.45], [12.71, 3.8, 7.46], [10.64, 1.98, 10.22], [9.82, 3.75, 4.23], [3.68, 6.67, 1.52], [4.6, 12.94, 2.33], [8.02, 4.33, 4.96], [11.69, 10.74, 2.56], [4.74, 3.54, 7.1], [6.71, 2.51, 0.13], [12.39, 13.05, 12.06], [2.93, 8.81, 5.0], [1.74, 11.63, 1.06], [3.51, 1.62, 5.06], [3.31, 3.34, 0.34], [9.9, 2.7, 0.87], [0.07, 9.54, 12.66], [5.82, 9.42, 2.75], [7.05, 0.38, 7.55], [12.09, 13.01, 7.27], [7.36, 1.04, 3.54], [6.99, 4.17, 1.18], [9.8, 5.95, 12.93]], "Sb": [[12.72, 5.68, 5.2], [4.06, 5.56, 12.64], [7.88, 11.05, 2.31], [10.94, 9.7, 4.87], [2.07, 4.13, 7.35], [1.25, 3.85, 1.62], [11.94, 5.76, 8.88]]}}, "density": {"method": "The volume that VASP's r²SCAN+rVV10 gave after the learned potential's quench.", "known_error": "It was about 4% under the measured density in 32 chalcogenide glasses and films.", "g_per_cm3": 3.89}, "thermal_conductivity": {"method": "Calculated by the harmonic theory of Allen and Feldman, in r²SCAN+rVV10 without spin, by our plane-wave PAW DFT code. That relaxed the cell's atoms again at its volume, to 0.003 eV/Å, and found its force constants by perturbation theory, at 420 eV and Γ. They were interpolated to 4×4×4 wavevectors. The long-ranged forces of the Born charges are left out in this cell, where the filled and empty levels at that k-point, which may be a defect's, lie within 0.5 eV, and the levels there are smeared by 0.05 eV. A mode's diffusivity sums its couplings to the others by the heat flux, and we gave that sum's delta function a Gaussian's standard deviation of 0.51 meV, which is four spacings of the lower half of the modes. The modes have Bose–Einstein statistics, and the structure is frozen at every temperature. Anharmonicity, the long free paths of sound waves, any electrons' heat and a film's interfaces are left out.", "known_error": "It usually reads low, and it failed its check on changes. For about 35 chalcogenide glasses and films at room temperature, it gave a median of about 0.75 of the measured value, and 0.6 to 1.15 for eight in ten. Most bulk selenides read about 0.7, as did Ge₂Sb₂Te₅, the best-measured film, while one laboratory's films and two Te-rich glasses mostly read high. It followed the changes among bulk Ge–Ga–Se glasses, but among like tellurides it did worse than assuming none. Other temperatures are unchecked, and many such glasses soften or crystallise below 600 K.", "at_300_k_w_per_m_k": 0.184, "along_x_y_and_z_at_300_k_w_per_m_k": [0.197, 0.186, 0.171], "by_temperature_w_per_m_k": {"100 K": 0.157, "150 K": 0.172, "200 K": 0.179, "250 K": 0.182, "300 K": 0.184, "400 K": 0.187, "500 K": 0.188, "600 K": 0.188}}, "run_times": ["r²SCAN+rVV10 relaxation, perturbation theory and Allen–Feldman sums in our DFT code (100 atoms): 733 s on 16 vCPUs (AMD EPYC)."]}